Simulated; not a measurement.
{"formula": "La4BiTe7", "space_group": "P-4m2", "property": "orbital make-up of the electronic states", "method": {"name": "r²SCAN+rVV10, with Löwdin's projections of the states", "program": "our DFT code", "known_error": "In our tests on 61 crystals, our DFT code and VASP agreed within 0.05 eV on a centre and 1 point on a share nine times in ten, but another choice of orbitals often changes a share by 10 to 60% of itself, and typically moves a centre by 0.1 eV, or by 0.3 for an early metal's d and 0.7 for a metal's p."}, "notes": ["Our DFT code projects the states on free atoms' orbitals, made orthogonal by Löwdin's method, and our own script averages over energy, so counts and shares are approximate.", "A shell's centre is the mean energy of the middle 80% of its filled states, over all its element's atoms, and its marks are the means around their 10% and 90% points. Its count includes its share of the bonds, so a formally empty shell has one too.", "Energies are from the Fermi level, and states are counted down to −12 eV, or −17 for La 5d, Bi 6s, Bi 6p, Te 5s and Te 5p. A shell may have gaps between its marks, so its centre is a mean and needn't be a level. Weight in a distant band can pull a mark far out, and the centre too.", "Densities of states are of both spins, and are converged to about 5%, except beside narrow peaks and in dips. Those at the Fermi level are averaged over about 0.1 eV, so beside a steep edge they take in its tail.", "The rest of the states lies in shells that aren't named, such as most elements' outer s, or in no orbital, as between the atoms. Most metals' empty p shells aren't projected on, so their neighbours' counts and shares take in part of that weight.", "The d shell of La is wide enough to take in part of the neighbours' states, so its weight in the filled states and at the Fermi level can be too high.", "The f shell of La is empty in the free atom, so its count is mixed in from other states, and its weight in the filled states and at the Fermi level depends much on the projection.", "These states are calculated without spin–orbit coupling, which would split Bi 6p and Te 5p."], "values": {"filled_shells": {"La 5d": {"electrons_per_atom": 2.0, "centre_eV": null, "lower_mark_eV": null, "upper_mark_eV": -1.6}, "La 4f": {"electrons_per_atom": 0.2, "centre_eV": -1.94, "lower_mark_eV": -4.5, "upper_mark_eV": -0.6}, "Bi 6s": {"electrons_per_atom": 1.8, "centre_eV": -10.91, "lower_mark_eV": -12.7, "upper_mark_eV": -6.8}, "Bi 6p": {"electrons_per_atom": 3.2, "centre_eV": -2.61, "lower_mark_eV": -6.2, "upper_mark_eV": -0.5}, "Te 5s": {"electrons_per_atom": 1.7, "centre_eV": -11.3, "lower_mark_eV": -12.6, "upper_mark_eV": -9.5}, "Te 5p": {"electrons_per_atom": 4.3, "centre_eV": -2.97, "lower_mark_eV": -4.8, "upper_mark_eV": -1.5}}, "states_at_the_fermi_level_per_eV_per_atom": 0.18, "mean_states_per_eV_per_atom_in_ranges_from_the_fermi_level": {"−1.5 to 0 eV": 0.29, "−0.3 to 0 eV": 0.17, "0 to 0.3 eV": 0.19, "0 to 1.5 eV": 0.39}, "shares_at_the_fermi_level_percent": {"Te 5p": 44, "Bi 6p": 20, "La 5d": 20, "La 4f": 8, "Te 5s": 4, "Bi 6s": 1, "the rest": 4}, "states_at_the_fermi_level_per_eV_per_atom_of_its_element": {"La 5d": 0.1, "La 4f": 0.041, "Bi 6s": 0.016, "Bi 6p": 0.43, "Te 5s": 0.011, "Te 5p": 0.13}}, "structure": {"cell": {"a": 4.528, "c": 18.718}, "sites": [["La", "2g", 0, 0.5, 0.1416], ["La", "2g", 0, 0.5, 0.6355], ["Bi", "1a", 0, 0, 0], ["Te", "1b", 0.5, 0.5, 0], ["Te", "1c", 0.5, 0.5, 0.5], ["Te", "1d", 0, 0, 0.5], ["Te", "2g", 0, 0.5, 0.3188], ["Te", "2g", 0, 0.5, 0.8133]], "relaxed_in": "r²SCAN+rVV10", "starting_structure": "a calculated one, made by putting other elements into a structure from the Materials Project or the Crystallography Open Database and relaxing it with the learned potential PET-OMat"}, "ground_state": {"method": "r²SCAN+rVV10", "program": "our DFT code", "energy_above_hull_meV_per_atom": 11, "magnetic_order": "none"}, "notes_on_the_results": {"notes": ["Part of La 5d lies far down, among the s bands, which pull its lower mark down to −9.8 eV, and can pull its centre too, which comes out at −3.42 eV, so neither is given as a value.", "Within 1.5 eV of the Fermi level the density of states, per eV and atom and averaged over about 0.1 eV, is highest (1.92) at the upper end of that range. Within 1.5 eV of the Fermi level it is lowest (0.16) at −0.15 eV."]}, "run_times": {"this_property": ["Our DFT code, r²SCAN+rVV10 single point with density of states (12 atoms, 192 k-points, 900-point k-mesh for the density of states): 74 s on 16 vCPUs (AMD EPYC)."]}}